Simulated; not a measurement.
{"formula": "CuWO3F2", "space_group": "P2_1/m", "property": "electronic permittivity and Born charges", "method": {"name": "HSE06 perturbation theory, with the ions held, on the structure from r²SCAN, in its magnetic order", "program": "dft", "known_error": "In our tests of HSE06 on 15 magnetic insulators, beside four in which it gave no value or didn't finish, the electronic permittivity was typically 6% from the measured one, and no crystal's mean error was much over 10%, except in two compounds of Eu, whose values were 20 and 51% too high."}, "notes": ["The indices and the reflectance, at normal incidence, hold well below the gap and above the vibrations, and the polarisability is by Clausius and Mossotti's relation. A single permittivity is a mean over directions, and the single index and the reflectance follow from the mean electronic permittivity. The principal indices are listed lowest first, and the birefringence is their spread.", "Tensors have x along a and y in the plane of a and b, and a Born tensor is that of the atom at its site's listed position, with a row for each direction of the field. An element's sites are numbered in the structure's order.", "The structure's stability wasn't tested in HSE06.", "The values leave out spin–orbit coupling.", "The remaining notes are on the crystal's structure and ground state.", "r²SCAN can choose the wrong magnetic order, or give one to a crystal that really has none."], "caution": "The crystal's structure or ground state is in some doubt; see the notes after the results.", "structure": {"cell": {"a": 3.69, "b": 9.606, "c": 5.219, "beta": 106.03}, "sites": [["Cu", "2a", 0, 0, 0], ["W", "2e", 0.2136, 0.25, 0.5305], ["O", "2e", 0.7441, 0.25, 0.6144], ["O", "4f", 0.1244, 0.1094, 0.3081], ["F", "4f", 0.3414, 0.1105, 0.8558]], "relaxed_in": "r²SCAN", "starting_structure": "a calculated one from the Materials Project"}, "values": {"electronic_permittivity": 3.49, "refractive_index": 1.87, "principal_refractive_indices": [1.773, 1.849, 1.974], "birefringence": 0.201, "reflectance_below_the_gap": 0.091, "electronic_polarisability_Å3_per_formula_unit": 9.62, "electronic_permittivity_tensor": [[3.89, 0, -0.08], [0, 3.42, 0], [-0.08, 0, 3.15]], "born_charges_e": [{"site": "Cu", "mean": 2.44, "tensor": [[2.05, 0.18, -0.18], [0.41, 2.66, 0.68], [-0.37, -0.1, 2.6]]}, {"site": "W", "mean": 6.7, "tensor": [[9.1, 0, -0.16], [0, 5.98, 0], [0.08, 0, 5.03]]}, {"site": "O1", "mean": -2.88, "tensor": [[-6.81, 0, -0.02], [0, -0.8, 0], [-0.05, 0, -1.03]]}, {"site": "O2", "mean": -1.71, "tensor": [[-0.92, 0.04, 0.03], [-0.04, -2.49, -1.5], [0, -1.1, -1.71]]}, {"site": "F", "mean": -1.42, "tensor": [[-1.25, -0.15, 0.15], [-0.18, -1.43, 0.72], [0.17, 0.91, -1.59]]}]}, "ground_state": {"method": "r²SCAN", "program": "dft", "energy_above_hull_meV_per_atom": 0, "magnetic_order": "antiferromagnetic"}, "notes_on_the_results": {"notes": ["The remaining notes are on the crystal's structure and ground state.", "Without a U, the gap in r²SCAN of a compound with moments on an open d shell can be several times too narrow."]}, "run_times": {"this_property": ["HSE06 single point (28 atoms, 12 k-points, spin-polarised): 4.2 min on 16 vCPUs (Intel Xeon).", "HSE06 DFPT permittivity and Born charges with their ground state (28 atoms, 12 k-points, spin-polarised): 45 min on 16 vCPUs (AMD EPYC).", "Together these used 13 vCPU-hours."]}}